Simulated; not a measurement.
{"formula": "K6TeO6", "space_group": "R-3", "property": "electric field gradients and quadrupole couplings", "method": {"name": "r²SCAN", "program": "dft", "known_error": "In our tests on 74 crystals, 83 quadrupole couplings of various elements lay typically 10% from the measured ones, and within 25% four times in five, though small ones can be far off."}, "notes": ["The gradients are for atoms at rest. Vzz is the tensor's principal value of largest size. A coupling is the size of eQVzz/h, for the isotope's tabulated quadrupole moment Q (Stone, IAEA, INDC(NDS)-0833, 2021).", "Spin–orbit coupling is left out, which can move the gradients at and beside Te. In our tests it moved some heavy elements' by next to nothing, and Bi's in Bi₂Se₃ by over half.", "The remaining notes are on the crystal's structure and ground state.", "The gap in r²SCAN is typically 20 to 30% too narrow, by our tests."], "structure": {"cell": {"a": 10.014, "c": 7.971}, "sites": [["K", "18f", 0.0476, 0.2601, 0.6613], ["Te", "3a", 0, 0, 0], ["O", "18f", 0.0342, 0.1756, 0.1435]], "relaxed_in": "r²SCAN", "starting_structure": "a calculated one, made by putting other elements into a structure from the Materials Project or the Crystallography Open Database and relaxing it with the learned potential PET-OMat"}, "values": {"sites": {"K": {"Vzz_1e21_V_per_m2": -5.71, "asymmetry": 0.7, "Vzz_axis": "at 53° to its shortest bond (to O)", "isotope": "39K", "quadrupole_coupling_size_MHz": 8.33, "highest_NQR_line_MHz": 4.49}, "Te": {"Vzz_1e21_V_per_m2": 0.21, "asymmetry": 0.0}, "O": {"Vzz_1e21_V_per_m2": 12.3, "asymmetry": 0.08, "isotope": "17O", "quadrupole_coupling_size_MHz": 7.62, "highest_NQR_line_MHz": 2.28}}}, "ground_state": {"method": "r²SCAN", "program": "dft", "energy_above_hull_meV_per_atom": 7, "magnetic_order": "none"}, "notes_on_the_results": {"notes": ["The remaining notes are on the crystal's structure and ground state.", "The crystal lies 7 meV per atom above another structure of this formula, one built by analogy with a form of K₄Na₂TeO₆, in space group P2_1/c."]}, "run_times": {"this_property": ["r²SCAN single point with electric field gradients (13 atoms, 176 k-points): 22 s on 4 vCPUs (Intel Xeon)."]}}